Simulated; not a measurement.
{"material": "P-62m TaN(10-11) on Pm-3m HoMg(100)", "family": "joints between two conductors", "design": {"substrate": "HoMg", "film": "TaN", "fit": 1}, "method": "One abrupt interface between two stoichiometric slabs in vacuum, at 0 K, with the film strained to the substrate. Indices are on the axes of each space group's standard setting. Each crystal was relaxed beforehand in r²SCAN+rVV10 in VASP. The learned potential PET-MAD ranked its faces and endings, and with D3 chose the arrangement, and but for magnetic metals and some other magnets set the film's thinning and inner displacements and each slab's far face, which DFT holds as they are. r²SCAN+rVV10 in our DFT code (PAW, 480 eV, dipole correction) relaxed up to 6 Å on each side of the interface, and the same atoms of each slab alone, for up to three pairs of endings. The values are those of the pair with the highest work of separation less the cost of its two cuts, which is the potential's less what the bare slabs gain in DFT.", "check_against_measurements": {"summary": "The works were compared with published values for 30 pairs. The 6 pairs of solid elements, whose values rest on estimated surface energies, were 0.27 J/m² off (root mean square), but the 24 of a metal on a carbide, nitride or boride, mostly measured as liquid drops and then raised by 28% (the median by which the solid metals' calculated surface energies exceed their liquids' measured surface tensions), were 1.3 J/m² too high on average, and their differences hardly beat predicting none (1.15 against 1.26 J/m²). The work functions of 41 faces, nearly all of elements, were 0.31 eV off, and 0.11 eV too low on average. Works between other compounds, and the distance, are unchecked. About a fifth of the library was added after this comparison: most of its magnets, ordered alloys and semimetals, every crystal of over 24 atoms, and those with Pr, Nd or a noble gas.", "properties": {"work of separation": {"bar": "missed, with an error in a change of 1.18 J/m², against a bar of 0.45 and 1.44 for predicting no change", "least_change_taken_as_resolved": "1.45 J/m²"}, "contact potential": {"bar": "missed, with an error in a change of 0.41 eV, against a bar of 0.30 and 0.82 for predicting no change", "least_change_taken_as_resolved": "0.45 eV"}}}, "known_limit": "Where our DFT code holds a lanthanide's 4f shell in the core, it uses pslibrary's PAW files with an added f projector. That projector was set by agreement with VASP, so a repeat in VASP isn't wholly independent.", "warnings": ["The 4f electrons of Ho are held in the core, as for a trivalent atom, by pslibrary's PAW files with an added f projector that was set by agreement with VASP.", "Nothing tests how far the two crystals would react in time, or whether this interface could be grown. Other faces, endings or oxygen contents can give very different values."], "substrate": {"formula": "HoMg", "space_group": "Pm-3m", "lattice_lengths_A": [3.764, 3.764, 3.764], "face": "(100)", "cells_in_the_ending": 1, "outer_planes_before_relaxing": "Ho, Mg at 1.9 Å", "on_the_relaxed_bare_face": "each element's outermost atom lies at a depth of 0.0 Å for Ho and 1.8 Å for Mg", "bare_work_function_eV": 3.04}, "film": {"formula": "TaN", "space_group": "P-62m", "lattice_lengths_A": [5.193, 5.193, 2.905], "face": "(10-11)", "cells_in_the_ending": 1, "outer_planes_before_relaxing": "N, Ta at 0.6 Å, TaN at 1.0 Å, Ta at 1.4 Å", "on_the_relaxed_bare_face": "each element's outermost atom lies at a depth of 0.0 Å for N and 0.6 Å for Ta", "note": "The lattice lengths are the unstrained crystal's, and the bare levels the strained film's.", "bare_work_function_eV": 4.07}, "fit": "2 cells of TaN(10-11) on 4 of HoMg(100), with [1-210] along [011], in 56.7 Å² and 92 atoms; the film is strained by +2.5% and −0.6% in the plane and −0.3% along its normal", "values": {"work_of_separation_J_per_m2": 2.96, "shortest_distance_across_A": 2.36, "contact_potential_eV": 1.03}, "standard_errors": {}, "definitions": {"work_of_separation_J_per_m2": "The energy to part the interface into two relaxed slabs, with the film still strained.", "shortest_distance_across_A": "The shortest distance between an atom of the substrate and one of the film.", "contact_potential_eV": "The film's work function less the substrate's, on the bare faces that join."}, "search": ["the learned potential PET-MAD, with D3's dispersion, relaxed 32 placings of 2 pairs of endings, and has a work of separation of 2.96 J/m² for this one", "HoMg ends, before relaxing and in one cell of its face, in Ho, Mg at 1.9 Å", "TaN ends, before relaxing and in one cell of its face, in N, Ta at 0.6 Å, TaN at 1.0 Å, Ta at 1.4 Å", "the potential has no spin, and was given Y in place of Ho"], "other_endings": ["in the same DFT with HoMg ending in Mg, Ho at 1.9 Å, which ranks 0.69 J/m² behind: contact potential +0.48 eV and work of separation 2.29 J/m², with a bare work function of 3.59 eV for HoMg and N–Mg nearest across (its joined cell's furthest atom, of Ho, moved 1.70 Å; less sure, for a rearranged joined cell and a slab that may have changed form)"], "bonding": "shortest distance across 2.36 Å (N–Ho, the film's atom first); contacts within 1.17 times their covalent radii and 0.7 Å of both atoms' shortest: N–Ho 8.8 per nm² at 2.36–2.54 Å, Ta–Ho 5.3 per nm² at 2.87–3.07 Å", "structure": {"cell_A": [[3.764, 3.764, 0.0], [-7.527, 7.527, 0.0], [0.0, 0.0, 40.32]], "symbols": "Mg Ho Mg Ho Mg Ho Mg Ho Mg Ho Mg Ho Mg Ho Mg Ho Mg Ho Mg Ho Mg Ho Mg Ho Mg Ho Mg Ho Mg Ho Mg Ho N Ta Ta N Ta N N Ta Ta N Ta N N Ta Ta N Ta N N Ta Ta N Ta N N Ta Ta N Ta N N Ta Ta N Ta N N Ta Ta N Ta N N Ta Ta N Ta N N Ta Ta N Ta N N Ta Ta N Ta N", "substrate_atoms": 32, "positions_from_the_learned_potential_A": [[-1.88, 5.65, 6.79], [-0.0, 7.53, 8.77], [-1.88, 5.64, 10.69], [-3.76, 3.76, 12.59], [-1.88, 5.65, 14.47], [-0.01, 7.53, 16.34], [-1.86, 5.6, 18.19], [-0.22, 7.74, 20.01], [-1.88, 9.41, 6.79], [-3.77, 7.53, 8.77], [-5.64, 5.64, 10.69], [-3.76, 7.53, 12.59], [-5.65, 5.65, 14.47], [-3.77, 7.51, 16.38], [-1.99, 9.48, 18.23], [-3.66, 7.38, 20.62], [1.88, 1.88, 6.79], [3.76, 3.76, 8.77], [-5.64, 9.41, 10.69], [0.0, 0.0, 12.59], [-5.65, 9.41, 14.47], [3.71, 3.78, 16.41], [-5.57, 9.25, 18.42], [-3.77, 11.17, 20.42], [1.88, 5.65, 6.79], [-0.0, 3.76, 8.77], [-1.88, 1.88, 10.69], [0.0, 3.76, 12.59], [1.88, 5.65, 14.47], [0.07, 3.75, 16.41], [-1.85, 2.0, 18.31], [0.2, 3.84, 20.2], [-1.58, 3.12, 33.53], [-3.41, 3.61, 32.93], [-3.17, 7.01, 32.66], [-4.45, 5.46, 32.76], [-0.64, 4.56, 32.3], [-1.33, 6.66, 31.78], [-2.59, 4.19, 31.17], [-4.62, 4.74, 30.65], [-2.3, 2.38, 30.27], [-0.01, 4.72, 30.26], [-1.86, 5.75, 29.87], [-2.41, 7.78, 29.31], [-3.7, 5.3, 28.77], [-0.09, 3.98, 28.23], [-3.42, 3.52, 27.82], [-1.13, 5.84, 27.82], [-2.99, 6.87, 27.41], [-1.64, 3.26, 26.91], [-4.83, 6.43, 26.32], [-1.21, 5.12, 25.8], [-4.56, 4.65, 25.37], [-2.25, 6.97, 25.37], [-2.22, 2.35, 25.05], [-2.75, 4.4, 24.5], [-0.29, 5.63, 23.93], [-2.35, 6.24, 23.32], [-5.64, 5.71, 22.84], [-1.48, 2.47, 23.05], [-3.31, 3.46, 22.73], [-3.78, 5.39, 21.93], [-3.46, 8.77, 33.53], [-5.29, 9.25, 32.93], [-1.28, 1.36, 32.66], [1.19, 3.58, 32.76], [-6.29, 6.45, 32.3], [0.55, 1.01, 31.78], [-4.47, 9.84, 31.17], [1.02, 2.86, 30.65], [-4.18, 8.03, 30.27], [-5.65, 6.6, 30.26], [0.02, 0.11, 29.87], [-0.52, 2.14, 29.31], [1.95, 3.42, 28.77], [-5.74, 5.87, 28.23], [-5.31, 9.17, 27.82], [-6.78, 7.73, 27.82], [-1.1, 1.21, 27.43], [-3.53, 8.9, 26.87], [0.82, 4.54, 26.35], [-6.86, 6.97, 25.77], [1.11, 2.76, 25.4], [-0.36, 1.31, 25.41], [-4.1, 7.98, 24.94], [-4.64, 10.01, 24.43], [-5.95, 7.5, 23.88], [-0.52, 0.62, 23.37], [0.04, 3.8, 23.08], [-3.39, 8.07, 22.9], [-5.33, 9.12, 22.57], [1.79, 3.58, 21.94]], "relaxed_positions_A": [[-1.88, 5.65, 6.79], [-0.0, 7.53, 8.77], [-1.88, 5.64, 10.69], [-3.76, 3.76, 12.59], [-1.88, 5.65, 14.47], [0.02, 7.53, 16.29], [-1.87, 5.67, 18.12], [-0.22, 7.82, 19.93], [-1.88, 9.41, 6.79], [-3.77, 7.53, 8.77], [-5.64, 5.64, 10.69], [-3.76, 7.53, 12.59], [-5.65, 5.65, 14.47], [-3.78, 7.51, 16.34], [-2.01, 9.49, 18.17], [-3.66, 7.35, 20.61], [1.88, 1.88, 6.79], [3.76, 3.76, 8.77], [-5.64, 9.41, 10.69], [0.0, 0.0, 12.59], [-5.65, 9.41, 14.47], [3.7, 3.81, 16.38], [-5.57, 9.26, 18.39], [-3.7, 11.13, 20.42], [1.88, 5.65, 6.79], [-0.0, 3.76, 8.77], [-1.88, 1.88, 10.69], [0.0, 3.76, 12.59], [1.88, 5.65, 14.47], [0.07, 3.78, 16.4], [-1.81, 2.02, 18.31], [0.25, 3.88, 20.19], [-1.6, 3.1, 33.49], [-3.43, 3.59, 32.89], [-3.18, 6.99, 32.62], [-4.47, 5.44, 32.72], [-0.66, 4.54, 32.26], [-1.35, 6.64, 31.73], [-2.61, 4.17, 31.13], [-4.64, 4.72, 30.61], [-2.32, 2.36, 30.22], [-0.03, 4.7, 30.22], [-1.88, 5.73, 29.82], [-2.43, 7.76, 29.27], [-3.72, 5.28, 28.72], [-0.11, 3.96, 28.18], [-3.44, 3.5, 27.78], [-1.15, 5.82, 27.78], [-3.01, 6.85, 27.37], [-1.65, 3.24, 26.86], [-4.85, 6.41, 26.29], [-1.24, 5.09, 25.75], [-4.56, 4.63, 25.34], [-2.26, 6.95, 25.34], [-2.25, 2.32, 25.0], [-2.75, 4.37, 24.44], [-0.31, 5.61, 23.9], [-2.35, 6.21, 23.29], [-5.67, 5.71, 22.79], [-1.49, 2.43, 23.06], [-3.32, 3.43, 22.65], [-3.76, 5.37, 21.9], [-3.48, 8.75, 33.49], [-5.31, 9.23, 32.89], [-1.3, 1.34, 32.62], [1.17, 3.56, 32.72], [-6.31, 6.43, 32.26], [0.53, 0.99, 31.73], [-4.49, 9.82, 31.13], [1.01, 2.84, 30.61], [-4.2, 8.01, 30.22], [-5.67, 6.58, 30.22], [0.01, 0.09, 29.82], [-0.54, 2.12, 29.27], [1.93, 3.4, 28.72], [-5.75, 5.85, 28.18], [-5.32, 9.15, 27.78], [-6.8, 7.71, 27.78], [-1.12, 1.19, 27.39], [-3.54, 8.87, 26.83], [0.8, 4.52, 26.33], [-6.87, 6.94, 25.73], [1.1, 2.72, 25.38], [-0.38, 1.28, 25.39], [-4.12, 7.96, 24.9], [-4.65, 9.98, 24.4], [-5.97, 7.48, 23.85], [-0.52, 0.61, 23.33], [0.04, 3.75, 23.07], [-3.4, 8.04, 22.88], [-5.35, 9.1, 22.52], [1.8, 3.6, 21.94]], "largest_force_eV_per_A": 0.047}, "run_times": ["structure search with the learned potential PET-MAD and D3 (92 atoms): 143 s on 16 vCPUs (AMD EPYC).", "r²SCAN+rVV10 relaxation of a slab in our DFT code, 5 runs (32 to 92 atoms): 36 to 274 s each on 16 vCPUs (AMD EPYC).", "r²SCAN+rVV10 single point of a slab in our DFT code, 5 runs (32 to 92 atoms): 28 to 270 s each on 16 vCPUs (AMD EPYC, Intel Xeon)."]}